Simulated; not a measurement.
{"formula": "CaYS2", "space_group": "P4/mmm", "property": "optical response and colour of a metal", "method": {"name": "r²SCAN", "program": "dft", "known_error": "In our tests on 21 metals, its reflectance near 633 nm missed the measured one by 4 percentage points in the median, but by 19 to 28 in copper, TiN and AuAl₂, and in an earlier test by 38 in VN."}, "notes": ["The spectrum is that of independent particles, without local fields or spin–orbit coupling. The free electrons' damping isn't calculated, but taken as 0.1 eV. The transitions between bands are smeared by 0.1 eV, and their lifetimes, which would smooth peaks and dips, are left out.", "A reflectance is a flat surface's at normal incidence, and the colour is that of its mirror reflection in daylight. They and ε are means over polarisations. The film is free-standing and has that mean ε, and the sunlight is AM1.5G. The sphere is far smaller than the wavelength, and a value for a range is a mean over photon energy. The dip is the lowest clear local minimum from 390 to 750 nm, and its place is only rough.", "The lowest plasmon is taken as the first energy at which ε₁ rises through zero with an ε₂ under 2, or under 5 if that zero is sharp. The strongest peak of energy loss can lie far higher."], "structure": {"cell": {"a": 3.948, "c": 5.588}, "sites": [["Ca", "1a", 0, 0, 0], ["Y", "1d", 0.5, 0.5, 0.5], ["S", "1b", 0, 0, 0.5], ["S", "1c", 0.5, 0.5, 0]], "relaxed_in": "r²SCAN", "starting_structure": "a calculated one, made by putting other elements into a structure from the Materials Project or the Crystallography Open Database and relaxing it with the learned potential PET-OMat"}, "values": {"unscreened_plasma_energy_of_free_electrons_eV": 4.97, "least_unscreened_plasma_energy_over_polarisations_eV": 4.73, "polarisation_of_plasmon_and_onset": "none, as they are those of the mean ε", "lowest_plasmon_eV": 2.25, "interband_onset_eV": null, "width_of_clear_window_above_plasmon_eV": 1.76, "reflectance_percent": {"450 nm": 3, "550 nm": 17, "633 nm": 55, "650 nm": 60}, "permittivity_at_633_nm": {"ε1": -1.6, "ε2": 1.2}, "dip_in_reflectance": {"wavelength_nm": 480, "reflectance_percent": 2}, "interband_ε2": {"0.5 eV": 0.46, "0.75 eV": 0.19, "1 eV": 0.12, "1.25 eV": 0.11, "1.5 eV": 0.72, "2 eV": 0.84, "3 eV": 0.22, "5 eV": 4.7}, "plasmonic_quality_−ε1/ε2_at_633_nm": 1.3, "colour_CIELAB": {"L*": 55, "a*": 36, "b*": 57, "C*": 68}, "sunlight_absorbed_by_an_opaque_piece_percent": 43, "daylight_through_a_10_nm_film_percent": 90, "width_of_hyperbolic_range_eV": 0.0, "absorption_of_a_small_sphere_in_water_um2_per_um3": {"400 to 700 nm": 20, "700 to 1350 nm": 35}, "mean_interband_ε2_from_800_to_2500_nm": 0.24}, "ground_state": {"method": "r²SCAN", "program": "dft", "energy_above_hull_meV_per_atom": 20, "magnetic_order": "none"}, "notes_on_the_results": {"notes": ["The free electrons' plasma energy is 4.97 eV (5.1 across c and 4.7 along c). With the transitions between bands, the lowest plasmon lies at 2.25 eV, where the mean ε₁ rises through zero and ε₂, with the free electrons' part, is 0.85. By axis, the lowest plasmons are: 2.26 eV across c and 2.23 eV along c.", "Up to 8 eV, the mean ε₂ of the transitions between bands has local peaks of 1.4 at 1.7 eV and 6.9 at 6.5 eV. It is already over 1 at 0.3 eV, the lowest energy that is looked at, so no onset is given. But it falls under 1 higher up. Counting only energies below 5 eV, it stays there longest from 1.87 eV, and that stretch ends at 4.01 eV. It stays under 1 from the plasmon up to 4.01 eV, which is a clear window of 1.76 eV.", "At 633 nm, by axis, ε is −1.6 + 0.93i across c and −1.6 + 1.8i along c. Depending on the polarisation, it reflects 59% across c and 46% along c, a contrast of 13 points.", "Between 0.5 and 5 eV, a small sphere of it in water absorbs with its most prominent peak at 1.72 eV, where its cross-section for each volume is 171 μm² per μm³ and ε is −3.5 + 0.78i for the polarisation that absorbs most. The sphere's plasmon needs ε₁ near −3.5 and a small ε₂.", "From 6.98 eV to 7.21 eV, ε₁ is negative for one polarisation and positive for another. But to count as hyperbolic it has to be larger in size than ε₂ in both, and no such range is 0.05 eV wide. Within that stretch it comes nearest at 7.08 eV, where ε is 2.8 + 6.3i across c and −0.43 + 6.1i along c."]}, "run_times": {"this_property": ["r²SCAN single point with independent-particle optics (4 atoms, 640 k-points, 320-point k-mesh for the optics, 54 bands, k·p interpolation between the k-points): 24 s on 4 vCPUs (AMD EPYC)."]}}